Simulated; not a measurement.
{"material": "amorphous Si₆₆Ge₃₄ oxide", "family": "silicate glasses and oxynitrides", "design": {"base": "Si", "second": "Ge", "second_percent": 34, "third": null, "third_percent": 0, "fourth": null, "fourth_percent": 0, "nitrogen": 0}, "nominal_atomic_percent": {"Ge": 11.33, "O": 66.67, "Si": 22.0}, "method": "One cell of this glass, which learned potentials quenched from the melt and DFT then relaxed. One cell's values scatter about the glass's. Springs kept the hot anions from pairing. So fast a quench leaves more disorder than a real glass has, and the composition may really crystallise or unmix. VASP then calculated the cells in r²SCAN+rVV10 at one k-point, without spin. A cell counts as relaxed if no force is over 0.15 eV/Å. A learned potential proposes how the ions follow a strain or a field, and directions in which it slides are pinned. That can leave one cell's modulus a fifth too high. The moduli are Voigt's averages, an upper bound. Neighbours are counted within 1.32 times the cation's usual distance to its three nearest anions, and their means are over the cations. The mean bond length averages each kind of bond's median. The formation energy is from the elements' crystals and molecules, whose runs had their own cutoff and k-meshes, with no correction. The electrons' responses are plain r²SCAN's. The spectrum is of independent electrons on a finer mesh, with the empty bands raised by HSE06's shift. Tauc's line is fitted where α is 30,000 to 200,000 per cm, and no gap is given where it ends well below the cells' lowest transitions. The index is at 633 nm, from ε∞ in a finite field, with that spectrum's dispersion.", "check_against_measurements": {"summary": "Against measurements on dense films and bulk glasses of oxides and oxynitrides, this method's mean error, and its root-mean-square error in a change, were: density 1% low and 5% (45 cases); Young's modulus 18% low and 21% (29 cases); index 1% high and 3% (34 cases); dielectric constant κ 3% low and 37% (76 cases); Tauc gap 13% low and 23% (31 cases, and 1 with no value). Over amorphous materials of all sorts, they were 1% high and 2% for 50 bond lengths, and 1% high and 13% for 53 coordination numbers. No formation energy or thermal conductivity was compared.", "properties": {"density": {"bar": "met", "least_change_taken_as_resolved": "12%"}, "Young's modulus": {"bar": "missed, with an error in a change of 21% (23% among films), against a bar of 11% and 64% for predicting no change", "least_change_taken_as_resolved": "26%"}, "refractive index": {"bar": "missed, with an error in a change of 4.1% among films, against a bar of 3.5% and 19% for predicting no change", "least_change_taken_as_resolved": "7%"}, "dielectric constant κ": {"bar": "missed, with an error in a change of 37% (45% among films), against a bar of 15% and 90% for predicting no change", "least_change_taken_as_resolved": "57%"}, "Tauc gap": {"bar": "missed, with an error in a change of 23%, against a bar of 9% and 39% for predicting no change", "least_change_taken_as_resolved": "26%"}, "mean bond length": {"bar": "missed, with an error in a change of 2.7% among films, against a bar of 2% and 22% for predicting no change", "least_change_taken_as_resolved": "4%"}, "mean coordination number": {"bar": "missed, with an error in a change of 13% (15% among films), against a bar of 10% and 69% for predicting no change", "least_change_taken_as_resolved": "17%"}}}, "atoms_in_the_cell": {"Ge": 12, "O": 68, "Si": 22}, "density_g_per_cm3": 2.716, "youngs_modulus_gpa": 63.489, "mean_coordination": 4.0, "mean_bond_length_angstrom": 1.667, "formation_energy_ev_per_atom": -2.538, "bulk_modulus_gpa": 37.48, "shear_modulus_gpa": 26.07, "failures": [], "structure_from_the_learned_potential": {"cubic_cell_side_angstrom": 11.699, "positions_angstrom": {"Ge": [[3.902, 4.625, 0.581], [8.87, 1.376, 9.087], [2.007, 3.419, 2.535], [0.266, 9.319, 7.738], [1.655, 0.865, 4.535], [1.58, 6.406, 10.831], [3.904, 0.053, 0.182], [10.209, 4.859, 5.159], [0.728, 2.955, 6.428], [8.74, 10.874, 1.657], [5.655, 6.58, 2.207], [10.327, 6.98, 11.698]], "O": [[8.41, 1.075, 10.73], [4.785, 10.388, 0.778], [3.249, 10.672, 8.313], [4.128, 9.472, 6.284], [9.063, 7.863, 7.257], [1.185, 10.166, 1.13], [9.58, 5.116, 3.562], [9.183, 10.231, 0.095], [1.808, 8.068, 11.323], [0.058, 0.776, 0.815], [4.22, 8.105, 8.56], [5.586, 8.279, 2.005], [5.219, 5.755, 0.734], [9.028, 4.065, 6.184], [6.185, 3.006, 9.439], [8.95, 3.059, 8.693], [1.452, 0.886, 8.905], [11.575, 7.625, 8.042], [6.879, 8.979, 11.502], [0.626, 3.2, 1.49], [9.4, 9.225, 4.993], [9.195, 7.832, 10.665], [7.139, 10.326, 2.076], [8.149, 9.889, 9.391], [0.874, 10.023, 9.207], [0.586, 1.31, 5.846], [3.658, 4.642, 4.966], [2.119, 6.949, 4.657], [9.973, 10.298, 2.736], [2.744, 0.622, 1.401], [8.52, 0.905, 1.657], [1.799, 7.849, 2.205], [7.036, 2.778, 0.291], [9.787, 5.536, 8.24], [2.425, 6.273, 9.345], [5.759, 10.256, 8.337], [11.203, 8.165, 0.943], [5.138, 1.079, 11.182], [4.309, 6.337, 3.253], [9.284, 7.716, 2.953], [11.548, 6.063, 10.818], [10.691, 6.369, 5.889], [2.719, 11.186, 10.753], [11.673, 8.546, 3.908], [7.641, 0.523, 8.214], [9.869, 2.747, 0.507], [2.317, 3.498, 6.867], [9.379, 5.952, 1.053], [1.859, 5.05, 3.089], [11.662, 3.896, 5.161], [10.524, 0.825, 9.008], [1.45, 9.521, 6.477], [7.239, 6.035, 2.714], [4.89, 3.774, 7.242], [5.028, 5.577, 9.148], [2.86, 11.621, 5.37], [7.226, 4.857, 7.938], [11.688, 2.956, 8.002], [4.472, 3.561, 11.067], [3.488, 5.977, 7.093], [3.62, 3.457, 1.849], [7.83, 10.105, 6.79], [0.888, 0.047, 3.209], [0.213, 2.533, 10.586], [2.499, 9.428, 4.138], [2.231, 2.378, 3.911], [2.329, 5.276, 0.227], [10.484, 10.082, 7.227]], "Si": [[5.747, 2.584, 10.959], [1.548, 8.181, 3.767], [2.747, 10.017, 5.618], [5.814, 4.29, 8.481], [8.752, 4.358, 7.769], [2.068, 11.134, 9.296], [10.297, 6.829, 7.406], [9.204, 9.321, 6.561], [0.127, 1.801, 9.136], [7.314, 10.629, 8.22], [3.822, 6.529, 8.571], [3.009, 5.754, 3.995], [6.096, 9.517, 1.133], [11.455, 2.336, 0.435], [4.368, 9.584, 7.891], [1.074, 8.587, 0.965], [8.857, 6.205, 2.584], [8.453, 1.933, 0.399], [1.229, 11.682, 1.624], [3.582, 4.444, 6.552], [8.349, 9.22, 10.84], [10.127, 8.928, 3.608]]}}, "structure_relaxed_by_dft": {"cubic_cell_side_angstrom": 11.636, "positions_angstrom": {"Ge": [[3.84, 4.574, 0.555], [8.819, 1.383, 9.081], [1.988, 3.383, 2.55], [0.27, 9.3, 7.686], [1.608, 0.84, 4.531], [1.541, 6.346, 10.73], [3.863, 0.065, 0.222], [10.192, 4.839, 5.144], [0.736, 2.94, 6.41], [8.71, 10.836, 1.646], [5.629, 6.507, 2.174], [10.248, 6.914, 11.6]], "O": [[8.295, 1.073, 10.704], [4.713, 10.324, 0.828], [3.231, 10.631, 8.261], [4.14, 9.419, 6.245], [9.017, 7.854, 7.247], [1.166, 10.1, 1.115], [9.548, 5.078, 3.55], [9.163, 10.189, 0.087], [1.8, 8.011, 11.214], [11.635, 0.761, 0.809], [4.178, 8.063, 8.525], [5.599, 8.204, 1.967], [5.171, 5.694, 0.699], [9.053, 4.011, 6.193], [6.182, 2.991, 9.414], [8.928, 3.074, 8.736], [1.464, 0.937, 8.84], [11.53, 7.612, 8.033], [6.825, 9.003, 11.395], [0.581, 3.167, 1.543], [9.309, 9.118, 4.932], [9.118, 7.79, 10.586], [7.107, 10.286, 2.056], [8.159, 9.887, 9.31], [0.846, 10.026, 9.157], [0.533, 1.292, 5.838], [3.64, 4.571, 4.925], [2.117, 6.912, 4.649], [9.947, 10.241, 2.709], [2.679, 0.644, 1.416], [8.484, 0.929, 1.683], [1.808, 7.788, 2.169], [6.961, 2.802, 0.339], [9.758, 5.53, 8.238], [2.406, 6.185, 9.259], [5.739, 10.205, 8.316], [11.145, 8.081, 0.911], [5.136, 1.045, 11.156], [4.299, 6.304, 3.248], [9.233, 7.658, 2.869], [11.451, 5.999, 10.69], [10.64, 6.36, 5.877], [2.697, 11.158, 10.703], [11.615, 8.483, 3.877], [7.599, 0.566, 8.157], [9.791, 2.766, 0.484], [2.339, 3.433, 6.864], [9.322, 5.859, 1.011], [1.841, 5.028, 3.071], [0.029, 3.906, 5.127], [10.479, 0.838, 9.023], [1.468, 9.443, 6.432], [7.204, 5.944, 2.685], [4.903, 3.722, 7.202], [5.019, 5.542, 9.107], [2.843, 11.567, 5.357], [7.215, 4.837, 7.885], [11.61, 2.989, 7.975], [4.379, 3.487, 10.978], [3.511, 5.927, 7.03], [3.598, 3.421, 1.85], [7.782, 10.091, 6.72], [0.823, 0.032, 3.209], [0.249, 2.56, 10.56], [2.507, 9.383, 4.087], [2.217, 2.349, 3.929], [2.265, 5.226, 0.219], [10.446, 10.066, 7.114]], "Si": [[5.703, 2.564, 10.917], [1.554, 8.129, 3.731], [2.76, 9.958, 5.573], [5.812, 4.26, 8.44], [8.746, 4.339, 7.765], [2.057, 11.117, 9.242], [10.253, 6.818, 7.397], [9.148, 9.289, 6.497], [0.135, 1.835, 9.11], [7.282, 10.608, 8.158], [3.811, 6.48, 8.515], [2.997, 5.713, 3.981], [6.058, 9.477, 1.122], [11.37, 2.334, 0.448], [4.351, 9.537, 7.856], [1.073, 8.522, 0.929], [8.817, 6.133, 2.543], [8.375, 1.953, 0.426], [1.172, 11.611, 1.622], [3.592, 4.383, 6.512], [8.313, 9.202, 10.758], [10.072, 8.857, 3.559]]}}, "run_times": ["melt and quench on the learned potential PET-MAD-S 1.6 (with VASP's single points, to correct its pressure), 3 runs (99 atoms): 7,002 to 11,638 s each on 4 vCPUs (AMD EPYC).", "r²SCAN+rVV10 relaxation in VASP, 6 runs (99 to 102 atoms): 489 to 2,331 s each on 16 vCPUs (AMD EPYC, Intel Xeon).", "r²SCAN response to a field in VASP, 4 runs (99 to 102 atoms): 1,386 to 2,707 s each on 16 vCPUs (AMD EPYC, Intel Xeon).", "r²SCAN response to a field in VASP (again, by damped steps, as the Born charges had missed their sum rule), 4 runs (99 to 102 atoms): 1,518 to 4,916 s each on 16 vCPUs (AMD EPYC, Intel Xeon).", "r²SCAN+rVV10 force constants in VASP, 4 runs (99 to 102 atoms): 758 to 1,797 s each on 16 vCPUs (AMD EPYC).", "r²SCAN+rVV10 elastic constants in VASP, 6 runs (99 to 102 atoms): 1,521 to 2,705 s each on 16 vCPUs (AMD EPYC, Intel Xeon).", "HSE06 levels in VASP, 4 runs (99 to 102 atoms): 212 to 267 s each on 16 vCPUs (AMD EPYC, Intel Xeon).", "r²SCAN optical spectrum in VASP, 4 runs (99 to 102 atoms): 696 to 965 s each on 16 vCPUs (AMD EPYC, Intel Xeon).", "melt and quench on the learned potential PET-MAD-S 1.6, 3 runs (99 to 102 atoms): 4,370 to 5,298 s each on 4 vCPUs (Intel Xeon)."]}